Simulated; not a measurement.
{"formula": "TlPuO3", "space_group": "Fd-3m", "property": "refractive index and optical absorption", "method": {"name": "r²SCAN by independent particles, moved to HSE06's gap, without excitons, local fields, phonons or spin–orbit coupling", "program": "dft"}, "notes": ["Optical spectrum by independent particles, in the DFT code with r²SCAN, without excitons, local fields, phonons or spin–orbit coupling. Every transition is moved up by 1.48 eV, which makes the least direct gap 1.59 eV, as in HSE06. That is also its band gap.", "The remaining notes are on the crystal's structure and ground state.", "A partly filled 5f shell has several states in r²SCAN, and a calculation can end in one that is up to 0.1 eV per atom above the lowest, with another gap and another ranking of the magnetic orders.", "r²SCAN puts the filled 5f levels of plutonium too high and the empty ones too low, so the real gap may be much wider than r²SCAN's, as it was by 1.5 to 2 eV in our tests of three dioxides.", "With spin–orbit coupling a gap in r²SCAN is usually too narrow, so it needn't be nearer the real one than the gap without.", "r²SCAN can choose the wrong magnetic order, or give one to a crystal that really has none."], "caution": "Some of these results are doubtful; see the notes after them.", "values": {"refractive_index_at_589_nm": null, "onset_of_direct_absorption_at_1_per_μm_eV": null}, "structure": {"origin_choice": 2, "cell": {"a": 11.259}, "sites": [["Tl", "16c", 0, 0, 0], ["Pu", "16d", 0.5, 0.5, 0.5], ["O", "48f", 0.4305, 0.125, 0.125]], "relaxed_in": "r²SCAN", "starting_structure": "a calculated one from the Alexandria database"}, "ground_state": {"method": "r²SCAN", "program": "dft", "energy_above_hull_meV_per_atom": 115, "magnetic_order": "ferromagnetic"}, "notes_on_the_results": {"notes": ["The unshifted direct gap is under 0.15 eV. The dipoles grow as one over that gap, and a shift doesn't shrink them, so the absorption near the edge can be far too high. So none of the figures in these notes is given as a value.", "The transition across r²SCAN's least direct gap, at Γ, is forbidden or nearly so: its Kane energy 2|p|²/m is under 0.01 eV. The first one at that point whose mean Kane energy is 1 eV or more lies 2.15 eV higher.", "Averaged over polarisations, absorption reaches 1 per μm (10⁴ cm⁻¹) at 2.30 eV, which is 0.71 eV above the band gap of 1.59 eV, and 10 per μm at 2.60 eV. At 589 nm (2.10 eV) it is 0.22 per μm. Direct absorption that is under 1 per μm, but can still matter in a thick piece, begins at the least direct gap of 1.59 eV.", "Up to 9 eV, the mean ε₂, smoothed by 0.1 eV, has peaks of 4.5 at 3.9 eV, 5.5 at 6.5 eV and 7.4 at 7.3 eV.", "With the ions held, the mean permittivity is 5.85 in the static limit, for a long-wave index of 2.42. At 589 nm the refractive index is 2.68. That photon's energy lies above the direct gap, so the index there is the real part of a complex one, and can change fast with the wavelength. The index rises by 0.3363 from 656 to 486 nm, for an Abbe number of 5.0, which doesn't count, since the crystal absorbs at or near those wavelengths.", "Sunlight (AM1.5G) offers 25.8 mA/cm² above the band gap of 1.59 eV, of which a film 500 nm thick on a mirror, with no reflection at its front, absorbs 10.3. With only the radiative loss of a perfect absorber with that gap, the film's efficiency would be 12.0%.", "The shift exceeds the gap that it corrects, so the strength of the absorption near the edge is uncertain. In a magnet one shift for all transitions is crude, and those within an ion's own shell, which colour many such crystals, are missing. With Tl and Pu, spin–orbit coupling could lower the edge by anything from almost nothing to about 1.2 eV, and no value from this spectrum is corrected for that. If p, d or f levels of Tl and Pu form a band edge, spin–orbit coupling mixes them, which can brighten a weak or forbidden transition, though not one that parity forbids. r²SCAN misplaces the f levels of Pu, so the transitions from or to them are unreliable.", "The remaining notes are on the crystal's structure and ground state.", "Another structure of this formula, one from the Materials Project in space group P4/mbm, lies 8 meV per atom below the crystal.", "The ground state's moments on plutonium are the spins alone, without the orbital moments that spin–orbit coupling brings. The real moments on plutonium, and their order, may be quite different, or they may vanish."], "on_the_method": {"known_error": "Our tests don't cover a spectrum that fails its checks."}}, "run_times": {"this_property": ["HSE06 single point with band energies, 2 runs (20 atoms, 3×3×3 k-mesh, bands at 3 k-points, spin-polarised): 2.0 to 4.3 min each on 16 vCPUs (AMD EPYC).", "PBEsol+U single point, 2 runs (20 atoms, 2×2×2 k-mesh, spin-polarised): 7 to 9 s each on 4 vCPUs (AMD EPYC).", "PBEsol+U search for the lowest filling of the orbitals (20 atoms, 2×2×2 k-mesh, spin-polarised, light settings): 4.7 min on 4 vCPUs (AMD EPYC).", "r²SCAN single point with independent-particle optics, 2 runs (20 atoms, 128 k-points, spin-polarised): 33 s (1 k-point for the optics, 72 empty bands) and 7.2 min (119 empty bands, k·p interpolation between the k-points) on 4 vCPUs (AMD EPYC).", "Together these used 2.5 vCPU-hours."]}}